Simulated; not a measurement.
{"material": "bilayer MoS₂", "family": "van der Waals bilayers", "design": {"layer": "MoS2"}, "joint": "bilayer MoS₂", "method": "Two layers in vacuum, at 0 K, with their atoms and lattice relaxed in r²SCAN+rVV10 (PAW, 500 eV, and 700 eV for the lattice). They are also pressed up to 1.2 Å closer and relaxed again, and the lower minimum is kept. Stiffnesses are those between the layers' centres of mass, with each plane of atoms free to move as a whole, and that for shear is the mean of two directions. The parted layers keep the joint's lattice. Where a crystal has two unlike gaps that alternate, only one is calculated. Band gaps are found on a k-mesh, where any spin–orbit shift is r²SCAN's, and any shift to HSE06 is interpolated from a mesh that may be coarser. Energies and forces have no spin–orbit coupling or dipole correction. No other stacking, magnetic order or charge-density wave is sought.", "check_against_measurements": {"summary": "Against the shear modes of few-layer graphene, hBN and 18 stacks of chalcogenides, measured by Raman scattering or pump and probe, the mean shear stiffness was 38% off in a change between two of them, and it met the check's bar only without Bi₂Te₃ (Zhao et al., 2014), which had been set aside beforehand. It was too low in every case, and by 26 to 62% in the tellurides, among them MnBi₂Te₄ (Bartram et al., 2022), the only magnet or ternary, and one crystal's softer direction was threefold off (Froehlicher et al., 2017). Against breathing modes the normal stiffness was too low in 17 of 20 crystals, and most of its error is from Bi₂Te₃ and MnBi₂Te₄, whose measurements others contradict. The gap was 0.15 Å wider on average than 26 bulk crystals' (Crystallography Open Database), or 0.08 Å without the four whose outermost atoms are pnictogens. The work of separation missed its bar, and at 0.19 J/m² off in a change did no better than predicting none.", "properties": {"shear stiffness": {"bar": "met", "least_change_taken_as_resolved": "40%"}, "normal stiffness": {"bar": "missed, with an error in a change of 76% on all 20 crystals, against a bar of 28%, and 104% for predicting no change", "least_change_taken_as_resolved": "80%"}, "gap between the layers": {"bar": "missed, with an error in a change of 0.33 Å, against a bar of 0.15, and 0.64 for predicting no change", "least_change_taken_as_resolved": "0.35 Å"}}, "failed": {"work of separation": "an error in a change of 0.19 J/m², against a bar of 0.10 and 0.19 for predicting no change"}}, "start": "The layers began as they lie in a measured crystal (the Crystallography Open Database's entry 1531960; Physical Review B 65, 0921051, 2002). Their gap began at 3.03 Å. Once relaxed, they were pressed 1.2 Å closer and relaxed again, which led to the same energy, within 0.002 J/m².", "spins": "The calculation has no spin polarisation.", "k_mesh": [20, 20], "values": {"normal_stiffness_GPa_per_nm": 74.6, "breathing_mode_per_cm": 37.1, "breathing_mode_share_of_rigid_motion": 1.0, "shear_stiffness_GPa_per_nm": 24.4, "shear_modes_per_cm": [21.2, 21.2], "gap_between_outermost_nuclei_angstrom": 3.122, "nearest_atoms": "S–S", "nearest_distance_angstrom": 3.62, "work_of_separation_J_per_m2": 0.346, "rigid_pull_angstrom_and_J_per_m2": [[-0.365, 0.0773], [-0.185, 0.0161], [-0.005, 0.0], [0.175, 0.0095], [0.355, 0.0323], [0.535, 0.0608], [0.715, 0.0907], [0.895, 0.1194], [1.075, 0.1458]], "one_layer_as_it_lies_in_the_joint": {"method": "HSE06 plus r²SCAN's spin–orbit shift", "band_gap_eV": 2.08}, "bilayer": {"method": "HSE06 plus r²SCAN's spin–orbit shift", "band_gap_eV": 1.73}}, "structure_before_relaxing": {"lattice_angstrom": [[3.169, 0.0, 0.0], [-1.5845, 2.7444, 0.0], [0.0, 0.0, 25.92]], "symbols": ["Mo", "S", "S", "Mo", "S", "S"], "positions_angstrom": [[0.0, 1.83, 9.879], [1.585, 0.915, 11.444], [1.585, 0.915, 8.314], [1.585, 0.915, 16.041], [0.0, 1.83, 14.476], [0.0, 1.83, 17.606]], "layer": [0, 0, 0, 1, 1, 1]}, "structure": {"lattice_angstrom": [[3.1724, 0.0, 0.0], [-1.5862, 2.7474, 0.0], [0.0, 0.0, 25.92]], "symbols": ["Mo", "S", "S", "Mo", "S", "S"], "positions_angstrom": [[0.0, 1.832, 9.846], [1.586, 0.916, 11.402], [1.586, 0.916, 8.29], [1.586, 0.916, 16.079], [0.0, 1.832, 14.523], [0.0, 1.832, 17.635]], "layer": [0, 0, 0, 1, 1, 1]}, "run_times": ["r²SCAN+rVV10 relaxation of the lattice in the DFT code, 2 runs (6 atoms): 45 to 87 s each on 4 vCPUs (AMD EPYC).", "r²SCAN+rVV10 relaxation, 3 runs (3 to 6 atoms): 7 to 9 s each on 4 vCPUs (AMD EPYC).", "r²SCAN+rVV10 single points, 6 runs (6 atoms): 38 to 221 s each on 4 vCPUs (AMD EPYC).", "r²SCAN+rVV10 band edges, 4 runs (3 to 6 atoms): 3 to 14 s each on 16 vCPUs (AMD EPYC, Intel Xeon).", "r²SCAN spin–orbit band edges, 2 runs (3 to 6 atoms): 9 to 11 s each on 16 vCPUs (AMD EPYC, Intel Xeon).", "HSE06 band edges, 2 runs (3 to 6 atoms): 6 to 18 s each on 16 vCPUs (AMD EPYC, Intel Xeon)."]}